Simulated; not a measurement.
{"formula": "Ag2HgSiTeS3", "space_group": "Cm", "property": "surface energy and band edges", "of": {"face": "(1 1 -1)", "terminations": ["half a plane of Hg, with S at 0.64 Å beneath it as cut", "half a plane of Hg, with S at 1.02 Å beneath it as cut"]}, "method": {"name": "r²SCAN+rVV10 on a slab", "program": "dft"}, "notes": ["The cut leaves half of one plane on each side, and a face that ends in a whole plane can have very different values.", "The slab's two sides differ, so its energy and stress are their means, and any pair of numbers is in the order of the terminations.", "The slab is bare and stoichiometric. A learned potential (PET-OMat) chose its cut and starting positions, from which r²SCAN+rVV10 relaxed it, with its middle held.", "The values leave out spin–orbit coupling.", "The remaining notes are on the crystal's structure and ground state.", "r²SCAN+rVV10 puts Cu's and Ag's filled d levels too high, so such a compound's gap is typically 0.6 to 1.1 eV too narrow, and can close."], "caution": "Some of these results are doubtful; see the notes after them.", "values": {"mean_surface_energy_J_per_m2": null, "ionisation_energy_eV": null, "electron_affinity_eV": null}, "structure": {"cell": {"a": 8.231, "b": 7.89, "c": 7.065, "beta": 124.13}, "sites": [["Ag", "4b", 0, 0.2003, 0], ["Hg", "2a", 0.4474, 0, 0.4881], ["Si", "2a", 0.9356, 0, 0.4558], ["Te", "2a", 0.3026, 0, 0.7521], ["S", "2a", 0.8252, 0, 0.6646], ["S", "4b", 0.3562, 0.2822, 0.2413]], "relaxed_in": "r²SCAN+rVV10", "starting_structure": "a calculated one from the Open Quantum Materials Database", "slab": {"atoms": 48, "thickness_A": 15.3, "surface_cell": {"a": 7.06, "b": 10.96, "gamma": 104.9}}}, "ground_state": {"method": "r²SCAN+rVV10", "program": "dft", "energy_above_hull_meV_per_atom": 68, "magnetic_order": "none"}, "notes_on_the_results": {"notes": ["More than 3.5 Å below the face, neighbouring atoms move 1.0 Å against each other as the slab relaxes, so it may no longer be a piece of this crystal. So its figures are unreliable, and none is given as a value.", "The cut breaks 5.4 Ag–S (2.52 to 2.57 Å), 4.0 Hg–S (2.62 to 2.66 Å) and 1.3 Hg–Te (2.72 Å) bonds per nm², besides 2.7 Ag–Ag (3.16 Å) contacts, for the two new faces together."], "on_the_method": {"known_error": "None applies, since it gives no value."}}, "run_times": {"this_property": ["The learned potential PET-OMat, first guess at the structure, which DFT may not use (8 atoms): 9 s on 4 vCPUs (Intel Xeon).", "The learned potential PET-OMat, screening and relaxations of candidate slabs, 4 runs (at most 128 atoms): from 98 s (1 face) to 5.9 min (13 faces) on 16 vCPUs, summing to 11 min.", "r²SCAN+rVV10 single point, 21 runs: from 16 s (16 atoms, 84 k-points) to 5.9 min (96 atoms, 30 k-points, cell with vacuum) on 16 vCPUs (AMD EPYC), summing to 36 min.", "r²SCAN+rVV10 single point, 3 runs: from 19 s (8 atoms, 150 k-points) to 45 s (16 atoms, 84 k-points) on 4 vCPUs, summing to 91 s.", "r²SCAN+rVV10 relaxation in a fixed cell, 3 runs (12 k-points, cell with vacuum): from 2.2 min (48 atoms, 10 steps) to 3.7 min (64 atoms, 9 steps) on 16 vCPUs (AMD EPYC), summing to 8.2 min.", "r²SCAN+rVV10 single point with band energies (64 atoms, 12 k-points, bands at 17 k-points, cell with vacuum): 2.1 min on 16 vCPUs (AMD EPYC).", "r²SCAN+rVV10 single point with band energies, 2 runs (8 atoms, bands at 1 k-point): 9 s (75 k-points) and 12 s (100 k-points) on 4 vCPUs (AMD EPYC).", "HSE06 single point with band energies (8 atoms, 75 k-points, bands at 3 k-points): 24 s on 16 vCPUs (AMD EPYC).", "HSE06 single point (48 atoms, 6 k-points, cell with vacuum): 2.7 min on 16 vCPUs (AMD EPYC).", "Together these used 16 vCPU-hours.", "These runs were for 6 cuts of its faces together."]}}